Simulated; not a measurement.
{"formula": "ScNiRu2C", "space_group": "P4/mmm", "property": "optical response and colour of a metal", "method": {"name": "r²SCAN", "program": "dft", "known_error": "In our tests on 21 metals, its reflectance near 633 nm missed the measured one by 4 percentage points in the median, but by 19 to 28 in copper, TiN and AuAl₂, and in an earlier test by 38 in VN."}, "notes": ["The spectrum is that of independent particles, without local fields or spin–orbit coupling. The free electrons' damping isn't calculated, but taken as 0.1 eV. The transitions between bands are smeared by 0.1 eV, and their lifetimes, which would smooth peaks and dips, are left out.", "A reflectance is a flat surface's at normal incidence, and the colour is that of its mirror reflection in daylight. They and ε are means over polarisations. The film is free-standing and has that mean ε, and the sunlight is AM1.5G. The sphere is far smaller than the wavelength, and a value for a range is a mean over photon energy. The dip is the lowest clear local minimum from 390 to 750 nm, and its place is only rough.", "These are the figures of the magnetic order that is given, and can change much with that order. The plasma energy and colour can be far off if the moments are false.", "The lowest plasmon is taken as the first energy at which ε₁ rises through zero with an ε₂ under 2, or under 5 if that zero is sharp. The strongest peak of energy loss can lie far higher. Over 8 eV ε₁ often grazes zero, so the plasmon can be many eV wide, and another zero could have counted. Its energy hasn't been tested against measurement."], "caution": "The crystal's structure or ground state is in some doubt; see the notes after the results.", "structure": {"cell": {"a": 4.085, "c": 3.791}, "sites": [["Sc", "1a", 0, 0, 0], ["Ni", "1c", 0.5, 0.5, 0], ["Ru", "2e", 0, 0.5, 0.5], ["C", "1d", 0.5, 0.5, 0.5]], "relaxed_in": "r²SCAN", "starting_structure": "a calculated one from the Alexandria database"}, "values": {"unscreened_plasma_energy_of_free_electrons_eV": 3.07, "least_unscreened_plasma_energy_over_polarisations_eV": 1.84, "polarisation_of_plasmon_and_onset": "across c", "lowest_plasmon_eV": 14.03, "interband_onset_eV": null, "reflectance_percent": {"450 nm": 50, "550 nm": 50, "633 nm": 52, "650 nm": 53}, "permittivity_at_633_nm": {"ε1": 5.3, "ε2": 23}, "dip_in_reflectance": {"wavelength_nm": 490, "reflectance_percent": 48}, "interband_ε2": {"0.5 eV": 22, "0.75 eV": 18, "1 eV": 25, "1.25 eV": 30, "1.5 eV": 29, "2 eV": 21, "3 eV": 24, "5 eV": 10}, "colour_CIELAB": {"L*": 76, "a*": 2, "b*": 1, "C*": 2}, "sunlight_absorbed_by_an_opaque_piece_percent": 47, "daylight_through_a_10_nm_film_percent": 23, "width_of_hyperbolic_range_eV": 0.0, "absorption_of_a_small_sphere_in_water_um2_per_um3": {"400 to 700 nm": 9.4, "700 to 1350 nm": 3.6}, "mean_interband_ε2_from_800_to_2500_nm": 25}, "ground_state": {"method": "r²SCAN", "program": "dft", "energy_above_hull_meV_per_atom": 0, "magnetic_order": "ferromagnetic"}, "notes_on_the_results": {"notes": ["The free electrons' plasma energy is 3.07 eV (3.5 across c and 1.8 along c). The plasmon is given for light polarised across c, where the crystal conducts best. That polarisation's ε₁ first rises through zero at 0.68 eV, but with an ε₂ of 23 that is too damped to count as a plasmon. The lowest zero that is sharp, or has little loss, is the plasmon at 14.03 eV.", "Up to 8 eV, the mean ε₂ of the transitions between bands has local peaks of 32 at 1.4 eV and 24 at 3.1 eV. For light polarised across c, the ε₂ of the transitions between bands is already over 1 at 0.3 eV, the lowest energy that is looked at, so no onset is given. A clear window, in which it stays under 1 just above the plasmon, is looked for only where the plasmon lies under 5 eV.", "At 633 nm, by axis, ε is 10 + 18i across c and −4.8 + 33i along c. Depending on the polarisation, it reflects 47% across c and 64% along c, a contrast of 17 points.", "The absorption of a small sphere of it in water has no strong, clear peak between 0.5 and 5 eV, but rises to 50 μm² per μm³ by 5 eV. The sphere's plasmon needs ε₁ near −3.5 and a small ε₂.", "From 3.24 eV to 3.78 eV, ε₁ is negative for one polarisation and positive for another, and that is the widest of several such stretches. But to count as hyperbolic it has to be larger in size than ε₂ in both, and no such range is 0.05 eV wide. Within that stretch it comes nearest at 3.40 eV, where ε is −3.1 + 21i across c and 3.6 + 19i along c.", "The remaining notes are on the crystal's structure and ground state.", "DFT often gives a metal weak moments that the real one lacks, so this one's may not be real."]}, "run_times": {"this_property": ["r²SCAN single point with independent-particle optics (5 atoms, 1,296 k-points, 324-point k-mesh for the optics, 75 bands, k·p interpolation between the k-points, spin-polarised): 60 s on 4 vCPUs (AMD EPYC)."]}}